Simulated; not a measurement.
{"formula": "BiMnVO5", "space_group": "P-1", "property": "vacancy", "of": {"defect": "Bi vacancy", "charge": 0}, "method": {"name": "r²SCAN+U (U = 1.7 eV on Mn and 1 eV on V) supercell, relaxed in a fixed cell", "program": "dft", "known_error": ""}, "notes": ["It is in an antiferromagnetic supercell of 96 atoms that repeats every 10.7 Å.", "In the compound the chemical potential of Bi is at most its element's, and wherever it is lower, the vacancy costs less by as much.", "Only the neutral defect was calculated, though in a crystal with a gap a charged one may cost less.", "The values leave out spin–orbit coupling.", "The remaining notes are on the crystal's structure and ground state.", "In our tests on oxides, the gap in r²SCAN with a U missed measured ones by 0.5 eV on average, and was about as often too wide as too narrow.", "r²SCAN+U can choose the wrong magnetic order, or give one to a crystal that really has none."], "values": {"formation_energy_with_its_atom_put_in_its_element_eV": 3.36, "element_as": "rhombohedral Bi (space group R-3m)", "change_of_net_moment_muB": 1.0}, "structure": {"cell": {"a": 5.371, "b": 6.926, "c": 7.005, "alpha": 109.93, "beta": 107.81, "gamma": 96.54}, "sites": [["Bi", "2i", 0.0987, 0.2582, 0.0351], ["Mn", "2i", 0.3275, 0.868, 0.7252], ["V", "2i", 0.341, 0.3195, 0.6152], ["O", "2i", 0.0916, 0.2828, 0.3714], ["O", "2i", 0.2229, 0.1602, 0.7293], ["O", "2i", 0.2636, 0.9994, 0.0506], ["O", "2i", 0.3818, 0.7438, 0.4253], ["O", "2i", 0.4311, 0.5851, 0.7892]], "relaxed_in": "r²SCAN+U (U = 1.7 eV on Mn and 1 eV on V)", "starting_structure": "a calculated one from the Materials Project"}, "ground_state": {"method": "r²SCAN+U", "program": "dft", "energy_above_hull_meV_per_atom": 0, "magnetic_order": "antiferromagnetic"}, "notes_on_the_results": {"notes": ["Relaxing moves the nearest atoms: 5 O by 0.13 to 0.29 Å outwards. The distances that shorten by 0.4 Å or more, to under 3.6 Å, are 1 Mn–O from 2.30 to 1.87 Å, 1 Mn–Mn from 3.42 to 2.98 Å and 4 O–O from 3.29 to 2.85 Å.", "The crystal's gap in r²SCAN+U is 2.14 eV, and the vacancy leaves 1.0 empty states in it, about 0.8 eV above the valence band, and 2.0 empty states in it, about 1.3 eV above the valence band.", "If Bi's charge in the crystal is +3, as was assumed, its vacancy leaves three holes. A U can hold them on single atoms, so relaxations were started with them on chosen atoms, and with none chosen. In the lowest, they go mainly to 2 Mn at 3.4 Å and 1 Mn at 3.5 Å from the empty site. The moment within those atoms' spheres is 3.3 μB, against 4.2 in the crystal. Every start ended in that state. No start put a lone hole on a single anion. Other placements may be lower.", "A learned potential (PET-OMat) gave DFT its first guess. It also pushed the atoms around this vacancy to look for other minima, and the lowest that it reached in that way led DFT to a higher form. Four further starting structures for DFT had a new bond between two of the vacancy's anions, or one anion moved into the empty site. Those gave no clearly lower form. Also relaxed: the same site from a pushed guess, 0.04 eV higher (its largest move is O's 0.37 Å and its shortest new contact is Mn–O at 1.85 Å); the same site from a starting structure with bonded anions, 2.57 eV higher (its largest move is O's 1.68 Å and its shortest new contact is O–O at 1.41 Å); the same site from a starting structure with bonded anions, 2.76 eV higher (its largest move is O's 1.05 Å and its shortest new contact is O–O at 1.45 Å)."]}, "run_times": {"this_property": ["The learned potential PET-OMat, relaxations of a supercell with a vacancy (95 atoms, 1 defect position): 2.3 min on 16 vCPUs (AMD EPYC).", "r²SCAN+U relaxation in a fixed cell, 22 runs (8 k-points, spin-polarised): from 3.0 min (95 atoms, 10 steps) to 16 min (95 atoms, 20 steps) on 16 vCPUs, summing to 2.6 h.", "r²SCAN+U single point, 4 runs (spin-polarised): from 18 s (32 atoms, 24 k-points) to 3.5 min (95 atoms, 18 k-points) on 16 vCPUs (Intel Xeon), summing to 7.5 min.", "Together these used 44 vCPU-hours.", "Its runs, timed or not, include those on the perfect crystal, but not any shared ones behind its element's energy."]}}